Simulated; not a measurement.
{"formula": "YAg(SeO4)2", "space_group": "R-3", "property": "Bader charges", "method": {"name": "r²SCAN, with Bader's analysis of the density", "program": "our DFT code", "known_error": "In our tests on over 100 crystals, our DFT code's and VASP's mean charges of an element differed by 0.01 e in the median, and by about 0.3 e at most, in perchlorates, where our DFT code's match a calculation with all the electrons."}, "notes": ["Sites are numbered by element in the order of the structure's list, and are given only where an element's atoms differ by 0.05 e or more.", "A Bader charge is not an oxidation state: in a salt it's usually smaller, and in an alloy it also counts how the atoms share the space.", "Our own script averages the atoms' charges, and gives any maximum of the density on a bond between two like atoms of a non-metal or metalloid to those atoms.", "The remaining notes are on the crystal's structure and ground state.", "r²SCAN puts Cu's and Ag's filled d levels too high, so such a compound's gap is typically 0.8 to 1.5 eV too narrow, and can close."], "structure": {"cell": {"a": 5.141, "c": 21.967}, "sites": [["Ag", "3a", 0, 0, 0], ["Y", "3b", 0, 0, 0.5], ["Se", "6c", 0, 0, 0.2552], ["O", "6c", 0, 0, 0.3287], ["O", "18f", -0.0066, 0.2972, 0.228]], "relaxed_in": "r²SCAN", "starting_structure": "a calculated one from the Alexandria database"}, "values": {"mean_charges_e": {"Ag": 0.78, "Y": 2.37, "Se": 2.99, "O": -1.14}, "charges_of_unlike_sites_e": {"O1": -1.05, "O2": -1.17}, "mean_basin_volumes_Å3": {"Ag": 20.3, "Y": 12.7, "Se": 8.0, "O": 14.8}}, "ground_state": {"method": "r²SCAN", "program": "our DFT code", "energy_above_hull_meV_per_atom": 50, "magnetic_order": "none"}, "run_times": {"this_property": ["Our DFT code, r²SCAN single point with Bader charges (12 atoms, 256 k-points): 14 s on 4 vCPUs (AMD EPYC)."]}}